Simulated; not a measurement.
{"reaction": "Sn(NMe2)3(OiPr) → Sn(NMe2)3 + OiPr", "what": "Loss of OiPr from tris(dimethylamido)(isopropoxo)tin as a radical, in the gas", "ligands": {"NMe2": "dimethylamido", "OiPr": "isopropoxo"}, "about": "Each species is calculated as one uncharged molecule in vacuum, in its lowest form found, whatever its form in a real solid, liquid or vapour. Molecules are chosen to fill series, and some have never been made.", "series": ["Loss of OiPr from M(NMe2)3(OiPr) as a radical, in the gas", "Loss of X from Sn(NMe2)3X as a radical, in the gas", "Loss of OiPr from Sn(OiPr)Z3 as a radical, in the gas", "Loss of OiPr from Sn(OiPr)ₙ(NMe2)₄₋ₙ as a radical, in the gas"], "method": {"program": "The DFT code, in Gaussian basis sets, with all electrons and scalar relativity (X2C).", "structures": "Shapes, conformers and spins were searched with the learned potential OrbMol-v2. The lowest few of each spin were then relaxed in PBE0-D3(BJ), which also gave the harmonic vibrations. That used x2c-TZVPPall on C and H, and the energies' basis on other atoms.", "energies": "Single points on those structures, each with a search for lower electronic states, in x2c-TZVPPall (quadruple zeta from K on) with added diffuse functions, and with no counterpoise correction. Open shells are unrestricted, and so is a singlet where that lowers it. Each species has the spin that is lowest in ωB97M-V, which is the main method. ωB97M(2) is a double hybrid.", "CCSD(T)": "On restricted Hartree–Fock orbitals, in x2c-TZVPPall, plus MP2's change on going to x2c-QZVPPall with added diffuse functions. Hf to Hg instead have cc-pwCVTZ-PP and cc-pwCVQZ-PP, with core potentials. The valence is correlated, with any shells just under it, and the rest is frozen. It isn't extrapolated to a complete basis.", "thermal_terms": "An ideal gas at 1 bar, of rigid rotors with PBE0-D3(BJ)'s unscaled harmonic vibrations. The entropy of modes under about 100 cm⁻¹ is damped by Grimme's formula. Only one conformer counts, so entropies and free energies of floppy molecules are rough. All the methods share these terms, and the spin–orbit shift.", "charges_and_bond_orders": "Intrinsic charges and spin populations come from the DFT code's own form of intrinsic atomic orbitals, and bond orders are Wiberg–Mayer indices in similar orbitals.", "spin_orbit_coupling": "Its shift is that of self-consistent two-component PBE0, in a triple-zeta basis with spin–orbit core potentials on heavy atoms. A light degenerate radical has its first-order lowering instead, and a free F, Cl or Br atom has its hydride's shift plus that lowering (an atom's from the DFT code's built-in PBE atom)."}, "check_against_measurements": "This reaction counts as unchecked, as the check had too few cases like it. On 36 measured main-group bond enthalpies (nearly all to H, halogens or alkyls, and none of them to Ga or In), ωB97M-V is off by a mean of 10 kJ/mol (3.1%), and passes the marks that were set beforehand.", "check_of_the_search": "Of 139 random reactions that were searched again, with 2.5 times the effort and other random starts, 0 of 263 species and 2 of 32 saddles came out over 4 kJ/mol lower. The largest fall in a barrier was 41 kJ/mol (13%). The reaction enthalpies moved by a mean of 0.1 kJ/mol (0.04%). That leaves out 1 whose repeat hadn't ended.", "products_less_reactants": {"enthalpy_at_298_K_kJ_per_mol": {"ωB97M-V": 318.8, "PBE0-D3(BJ)": 288.7, "r²SCAN-D4": 266.7, "ωB97M(2)": 323.7, "CCSD(T)": 325.1}, "agreement": "The 5 values agree on its sign. They span 58 kJ/mol, or 18% of ωB97M-V's.", "its_parts_kJ_per_mol": {"ωB97M-V electronic energy": 331.7, "spin–orbit shift": -0.3, "PBE0-D3(BJ) zero-point energy": -13.0, "heating to 298 K": 0.4}, "PBE0-D3(BJ)_entropy_at_298_K_J_per_mol_K": 189, "ωB97M-V_Gibbs_energy_at_1_bar_kJ_per_mol": {"298 K": 262, "500 K": 221, "700 K": 180}, "D3(BJ)_dispersion's_part_of_PBE0's_value_kJ_per_mol": 23.2}, "the_broken_bond_in_PBE0-D3(BJ)": {"ligand": "OiPr", "distances_Å": {"Sn–O": 1.97}, "bond_order": 0.7, "relaxed_force_constant_N_per_m": 293, "ligand's_intrinsic_charge_e": -0.46, "ligand's_Bader_charge_e": -0.64, "electronic_energy_to_part_the_unrelaxed_fragments_kJ_per_mol": 339, "their_relaxation_afterwards_kJ_per_mol": {"the rest": -34, "the ligand": -5}}, "ceilings_on_the_rate": {"method": "A rough ceiling, as no path was searched: the equilibrium constant, times the rate at which the two products would rejoin if every collision of hard spheres 5 Å across did so, and at most kT/h. A barrier to rejoining, a change of spin or the need to line up makes the real rate lower, perhaps by powers of ten. It's the forward rate alone, in the high-pressure limit, so a small molecule at a reactor's pressure can be far slower, and a surface far faster. The rates aren't checked against measurements, and an error of 10 kJ/mol changes one 8-fold at 300 °C. The methods share their entropies, whose error can be tenfold too, and isn't in the spread.", "200 °C": {"log10_of_the_rate_per_s": {"ωB97M-V": -15.3, "PBE0-D3(BJ)": -12.0, "r²SCAN-D4": -9.5, "ωB97M(2)": -15.8, "CCSD(T)": -16.0}, "spread_across_methods_in_powers_of_ten": 6.4, "in_ωB97M-V": {"set_by": "the products' parting", "ΔH_kJ_per_mol": 317, "log10_of_the_prefactor_of_exp(−ΔH/RT)_per_s": 19.7}}, "300 °C": {"log10_of_the_rate_per_s": {"ωB97M-V": -9.1, "PBE0-D3(BJ)": -6.3, "r²SCAN-D4": -4.3, "ωB97M(2)": -9.5, "CCSD(T)": -9.7}, "spread_across_methods_in_powers_of_ten": 5.3, "in_ωB97M-V": {"set_by": "the products' parting", "ΔH_kJ_per_mol": 316, "log10_of_the_prefactor_of_exp(−ΔH/RT)_per_s": 19.7}}, "400 °C": {"log10_of_the_rate_per_s": {"ωB97M-V": -4.7, "PBE0-D3(BJ)": -2.4, "r²SCAN-D4": -0.7, "ωB97M(2)": -5.1, "CCSD(T)": -5.2}, "spread_across_methods_in_powers_of_ten": 4.5, "in_ωB97M-V": {"set_by": "the products' parting", "ΔH_kJ_per_mol": 315, "log10_of_the_prefactor_of_exp(−ΔH/RT)_per_s": 19.7}}}, "species": [{"species": "Sn(NMe2)3(OiPr)", "name": "tris(dimethylamido)(isopropoxo)tin", "formula": "C9H25N3OSn", "spin": "singlet", "starts_relaxed": {"by the learned potential": 40, "by DFT, until clearly higher": 2}, "in_PBE0-D3(BJ)": {"bonds_to_the_centre": [{"ligand": "NMe2", "count": 3, "distances_Å": {"Sn–N": 2.014}, "bond_order": 0.79, "relaxed_force_constant_N_per_m": 264, "ligand's_intrinsic_charge_e": -0.36}, {"ligand": "OiPr", "count": 1, "distances_Å": {"Sn–O": 1.97}, "bond_order": 0.7, "relaxed_force_constant_N_per_m": 293, "ligand's_intrinsic_charge_e": -0.46}], "angles_degrees": {"N–Sn–N": [103, 104, 122], "N–Sn–O": [102, 105, 122]}, "centre's_charge_e": {"intrinsic": 1.54, "Bader": 2.24}, "dipole_moment_D": 0.75, "highest_filled_level_eV": -5.8, "orbital_gap_eV": 5.51, "zero_point_energy_kJ_per_mol": 900.5, "entropy_at_298_K_J_per_mol_K": 633, "strongest_harmonic_infrared_bands_[cm⁻¹,km/mol]": [[990, 345], [1194, 98], [1237, 116], [2957, 656], [3009, 379]], "atoms_Å": "Sn 0.000 0.000 0.000; C -1.034 -2.520 1.203; N -1.134 -1.082 1.265; C -2.453 -0.618 1.618; H -1.717 -2.974 0.467; H -0.016 -2.827 0.951; H -1.276 -2.958 2.180; H -2.482 0.472 1.631; H -2.721 -0.975 2.621; H -3.235 -0.973 0.928; C 0.356 -1.580 -2.513; N -0.056 -0.298 -1.996; C -1.108 0.312 -2.771; H -0.466 -2.311 -2.567; H 1.148 -2.009 -1.895; H 0.756 -1.468 -3.530; H -1.413 1.259 -2.324; H -2.002 -0.324 -2.861; H -0.756 0.521 -3.790; C 2.992 -0.096 -0.348; N 1.887 -0.482 0.489; C 2.252 -0.690 1.867; H 2.661 0.054 -1.378; H 3.761 -0.879 -0.355; H 3.480 0.833 -0.010; H 2.982 -1.506 1.951; H 1.376 -0.961 2.459; H 2.709 0.201 2.327; C 0.993 2.969 1.552; C 0.088 2.980 0.334; C 0.872 3.191 -0.947; O -0.711 1.817 0.276; H 1.745 2.180 1.463; H 1.518 3.921 1.660; H 0.411 2.789 2.457; H -0.624 3.809 0.441; H 1.416 4.137 -0.922; H 0.206 3.198 -1.811; H 1.605 2.390 -1.090"}}, {"species": "Sn(NMe2)3", "name": "tris(dimethylamido)tin", "formula": "C6H18N3Sn", "spin": "doublet", "⟨S²⟩_in_ωB97M-V": 0.764, "starts_relaxed": {"by the learned potential": 32, "by DFT, until clearly higher": 2}, "in_PBE0-D3(BJ)": {"bonds_to_the_centre": [{"ligand": "NMe2", "count": 3, "distances_Å": {"Sn–N": 2.069}, "bond_order": 0.83, "relaxed_force_constant_N_per_m": 189, "ligand's_intrinsic_charge_e": -0.3}], "angles_degrees": {"N–Sn–N": [101]}, "centre's_charge_e": {"intrinsic": 0.9, "Bader": 1.41}, "centre's_intrinsic_spin_population": 0.34, "dipole_moment_D": 0.36, "highest_filled_level_eV": -5.2, "orbital_gap_eV": 2.3, "zero_point_energy_kJ_per_mol": 639.6, "entropy_at_298_K_J_per_mol_K": 522, "strongest_harmonic_infrared_bands_[cm⁻¹,km/mol]": [[975, 198], [1231, 113], [1449, 114], [2956, 1004], [3004, 256]], "atoms_Å": "Sn 0.000 0.000 0.000; C -1.165 -0.045 2.796; N -1.514 -0.145 1.403; C -2.623 -1.034 1.175; H -0.318 0.631 2.938; H -0.903 -1.011 3.254; H -2.011 0.361 3.367; H -3.508 -0.668 1.715; H -2.440 -2.062 1.525; H -2.865 -1.068 0.112; C -0.984 -2.053 -2.000; N -0.987 -0.644 -1.701; C -0.980 0.171 -2.887; H -1.888 -2.320 -2.564; H -0.982 -2.646 -1.082; H -0.121 -2.371 -2.605; H -0.108 -0.006 -3.536; H -1.872 -0.046 -3.492; H -1.003 1.228 -2.617; C -0.476 2.938 0.684; N 0.031 2.044 -0.324; C 1.142 2.603 -1.050; H 0.277 3.221 1.437; H -0.819 3.870 0.214; H -1.324 2.484 1.197; H 1.509 1.901 -1.802; H 1.992 2.880 -0.407; H 0.827 3.515 -1.575"}}, {"species": "OiPr", "name": "isopropoxyl radical", "formula": "C3H7O", "smiles": "CC(C)[O]", "spin": "doublet", "⟨S²⟩_in_ωB97M-V": 0.754}], "run_times": ["search over shapes, conformers and spins, with the learned potential OrbMol-v2, 3 runs (11 to 39 atoms): 14 to 552 s each on 4 vCPUs (AMD EPYC).", "PBE0-D3(BJ) relaxations and vibrations, in the DFT code, 2 runs (28 to 39 atoms): 373 to 817 s each on 16 vCPUs (AMD EPYC).", "single points in four functionals, with PBE0's charges and bond orders, in the DFT code, 2 runs (28 to 39 atoms): 77 to 308 s each on 16 vCPUs (AMD EPYC).", "PBE0-D3(BJ) relaxations and vibrations, in the DFT code (11 atoms): 35 s on 4 vCPUs (AMD EPYC).", "single points in four functionals, with PBE0's charges and bond orders, in the DFT code (11 atoms): 49 s on 4 vCPUs (AMD EPYC).", "PBE0 single points without and with spin–orbit coupling, in the DFT code (39 atoms): 39 s on 16 vCPUs (AMD EPYC).", "CCSD(T) in a triple-zeta basis, and MP2 in a quadruple-zeta one, in the DFT code (39 atoms): 87 s on one H200.", "PBE0 single points without and with spin–orbit coupling, in the DFT code (28 atoms): 111 s on 8 vCPUs (AMD EPYC).", "CCSD(T) in a triple-zeta basis, and MP2 in a quadruple-zeta one, in the DFT code (28 atoms): 130 s on one H100.", "PBE0 single points without and with spin–orbit coupling, in the DFT code (11 atoms): 33 s on 4 vCPUs (AMD EPYC).", "CCSD(T) in a triple-zeta basis, and MP2 in a quadruple-zeta one, in the DFT code (11 atoms): 95 s on 8 vCPUs (AMD EPYC).", "PBE0-D3(BJ) single points of the two unrelaxed fragments, in the DFT code (28 atoms): 17 s on 16 vCPUs (AMD EPYC)."]}